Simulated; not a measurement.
{"formula": "LiAc3Fe2O9", "space_group": "P-3m1", "property": "plasma frequency and Fermi velocity", "method": {"name": "r²SCAN+U (U = 2.5 eV on Fe)", "program": "The DFT code and BoltzTraP2 26.3.1", "known_error": "In our tests on 28 metals, its plasma frequencies missed the measured ones by 13% in the median and were mostly too high, most of all in the magnets Fe and FeSn, at 1.7 and 2.6 times the measured."}, "notes": ["BoltzTraP2 interpolated the bands from 394 irreducible k-points. The sums over the Fermi surface are at 300 K, without spin–orbit coupling. The plasma frequency is Drude's, unscreened. All electrons are taken to have one mean free path λ, which isn't calculated. Correlations that make electrons heavier are left out.", "These figures depend on the U, and this method can leave a real Mott insulator metallic.", "These are the figures of the magnetic order that is given, and can change much with that order.", "The remaining notes are on the crystal's structure and ground state.", "r²SCAN+U can choose the wrong magnetic order, or give one to a crystal that really has none."], "caution": "Some of these results are doubtful; see the notes after them.", "structure": {"cell": {"a": 5.551, "c": 6.812}, "sites": [["Li", "1a", 0, 0, 0], ["Fe", "2d", "1/3", "2/3", 0.329], ["Ac", "1b", 0, 0, 0.5], ["Ac", "2d", "1/3", "2/3", 0.844], ["O", "3f", 0.5, 0, 0.5], ["O", "6i", 0.1718, 0.8282, 0.1754]], "relaxed_in": "r²SCAN+U (U = 2.5 eV on Fe)", "starting_structure": "a calculated one from the Alexandria database"}, "values": {"plasma_frequency_eV": 1.18, "rms_fermi_velocity_1e5_m_per_s": 2.95, "resistivity_times_mean_free_path_1e-16_ohm_m2": 107, "lowest_plasma_frequency_eV": 0.92, "highest_plasma_frequency_eV": 1.3, "resistivity_times_mean_free_path_along_best_axis_1e-16_ohm_m2": 89.7, "resistivity_times_mean_free_path_along_worst_axis_1e-16_ohm_m2": 177, "spin_polarisation_of_current_percent": 100}, "ground_state": {"method": "r²SCAN+U", "program": "dft", "energy_above_hull_meV_per_atom": 29, "magnetic_order": "ferromagnetic"}, "notes_on_the_results": {"notes": ["The plasma frequency is 1.30 eV in the ab plane and 0.92 along c, with a root mean square of 1.18.", "The resistivity times λ is 89.7 × 10⁻¹⁶ Ω m² in the ab plane and 177 along c, with a harmonic mean of 107.", "The mean plasma frequency is 1.18 eV for the majority spin and 0.00 eV for the minority spin, which add in squares. In these sums the two spins have 0.07 and 0.00 states per eV and atom. With one relaxation time, the current's spin polarisation is 100%, in favour of the majority spin.", "In this method it has few carriers, whose number rests on a slight overlap of the bands, so these figures are only rough.", "The remaining notes are on the crystal's structure and ground state.", "The Fe ions lie on a symmetry axis and, by a rough count from the net moment, may have their d level partly filled, and no run started from a Jahn–Teller distortion that alternates from ion to ion. So r²SCAN+U could have missed a gap that needs such a distortion, or an order of the orbitals or charges.", "The crystal comes out as a metal with its U, which suits insulators: a U favours moments, and an order of charges or orbitals that would open a gap can be missed."]}, "run_times": {"this_property": ["r²SCAN+U single point with band energies, 5 runs (15 atoms, 486 k-points, spin-polarised): from 52 s (bands at 320 k-points) to 85 s (bands at 131 k-points) on 16 vCPUs, summing to 5.8 min.", "BoltzTraP2, band interpolation and Boltzmann transport, 3 runs (15 atoms, 3 bands): from 2 s (60 irreducible k-points) to 3 s (394 irreducible k-points) on 4 vCPUs (Intel Xeon), summing to 7 s.", "Together these used 93 vCPU-minutes."]}}